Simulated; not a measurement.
{"formula": "NpCl3F", "space_group": "C2/m", "property": "orbital make-up of the electronic states", "method": {"name": "r²SCAN+rVV10, with Löwdin's projections of the states", "program": "our DFT code", "known_error": "In our tests on 61 crystals, our DFT code and VASP agreed within 0.05 eV on a centre and 1 point on a share nine times in ten, but another choice of orbitals often changes a share by 10 to 60% of itself, and typically moves a centre by 0.1 eV, or by 0.3 for an early metal's d and 0.7 for a metal's p."}, "notes": ["Our DFT code projects the states on free atoms' orbitals, made orthogonal by Löwdin's method, and our own script averages over energy, so counts and shares are approximate.", "A shell's centre is the mean energy of the middle 80% of its filled states, over all its element's atoms, and its marks are the means around their 10% and 90% points. Its count includes its share of the bonds, so a formally empty shell has one too.", "What a shell has below the lowest energy that is counted, as in the 2s bands of N, O and F, is left out, so its count can be short.", "Energies are from the valence-band top, and states are counted down to −12 eV. A shell may have gaps between its marks, so its centre is a mean and needn't be a level. Weight in a distant band can pull a mark far out, and the centre too.", "In reality the 5f states of Np are much changed by spin–orbit coupling and by correlation, which are left out, so their figures are only a rough guide.", "The shares of the highest filled and the lowest empty state are means over any states that are degenerate with them. Those within 0.3 eV can differ, since a flatter band nearby can outweigh that state.", "The rest of the states lies in shells that aren't named, such as most elements' outer s, or in no orbital, as between the atoms. Most metals' empty p shells aren't projected on, so their neighbours' counts and shares take in part of that weight.", "The d shell of Np is wide enough to take in part of the neighbours' states, so its weight in the filled states can be too high.", "The remaining notes are on the crystal's structure and ground state.", "A partly filled 5f shell has several states in r²SCAN, and a calculation can end in one that is up to 0.1 eV per atom above the lowest, with another gap and another ranking of the magnetic orders.", "The ground state's moments on neptunium are the spins alone, without the orbital moments that spin–orbit coupling brings. The real moments on neptunium, and their order, may be quite different, or they may vanish.", "r²SCAN puts the filled 5f levels of neptunium too high and the empty ones too low, so the real gap may be much wider than r²SCAN's, as it was by 1.5 to 2 eV in our tests of three dioxides.", "r²SCAN+rVV10 can choose the wrong magnetic order, or give one to a crystal that really has none."], "caution": "The crystal's structure or ground state is in some doubt; see the notes after the results.", "values": {"filled_shells": {"Np 6d": {"electrons_per_atom": 1.5, "centre_eV": -3.53, "lower_mark_eV": -4.6, "upper_mark_eV": -1.9}, "Np 5f": {"electrons_per_atom": 3.8, "centre_eV": -0.86, "lower_mark_eV": -3.2, "upper_mark_eV": -0.2}, "Cl 3p": {"electrons_per_atom": 5.3, "centre_eV": -2.38, "lower_mark_eV": -3.9, "upper_mark_eV": -1.3}, "F 2p": {"electrons_per_atom": 5.3, "centre_eV": -4.24, "lower_mark_eV": -4.7, "upper_mark_eV": -2.9}}, "shares_within_0.3_eV_of_the_valence_band_top_percent": {"Np 5f": 81, "Cl 3p": 13, "F 2p": 3, "Np 6d": 2, "the rest": 1}, "shares_within_0.3_eV_of_the_conduction_band_bottom_percent": {"Np 5f": 90, "Cl 3p": 4, "Np 6d": 2, "F 2p": 2, "the rest": 1}, "shares_of_the_highest_filled_state_percent": {"Np 5f": 72, "Cl 3p": 24, "F 2p": 2, "Np 6d": 1, "the rest": 1}, "shares_of_the_lowest_empty_state_percent": {"Np 5f": 94, "F 2p": 2, "Np 6d": 2, "Cl 3p": 1, "the rest": 1}, "other_spins_edge_below_the_valence_band_top_eV": 0.97, "other_spins_edge_above_the_conduction_band_bottom_eV": 0.86, "top_and_bottom_have_opposite_spins": false}, "structure": {"cell": {"a": 10.482, "b": 8.396, "c": 5.484, "beta": 104.71}, "sites": [["Np", "4i", 0.2076, 0, 0.4229], ["Cl", "4i", 0.0836, 0, 0.7942], ["Cl", "8j", 0.1294, 0.3, 0.259], ["F", "4i", 0.3457, 0, 0.2286]], "relaxed_in": "r²SCAN+rVV10", "starting_structure": "a calculated one, made by putting other elements into a structure from the Materials Project or the Crystallography Open Database and relaxing it with the learned potential PET-OMat"}, "ground_state": {"method": "r²SCAN+rVV10", "program": "our DFT code", "energy_above_hull_meV_per_atom": 36, "magnetic_order": "ferromagnetic"}, "notes_on_the_results": {"notes": ["The remaining notes are on the crystal's structure and ground state.", "The crystal's relaxation moved far from the starting structure."]}, "run_times": {"this_property": ["Our DFT code, r²SCAN+rVV10 single point with density of states (10 atoms, 80 k-points, 891-point k-mesh for the density of states, spin-polarised): 39 s on 16 vCPUs (AMD EPYC)."]}}